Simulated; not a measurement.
{"title": "PH₃(g) → PH₂* + H*, at the two atoms of one dimer (bare Ge and bare Ge) on Ge(001)-2×1, strained by −1.5% in its plane", "sort": "dissociative adsorption", "process": "epitaxy on Ge from the vapour, or its doping, pretreatment or contamination", "equation": "PH₃(g) → PH₂* + H*", "surface": "Ge(001)-2×1, strained by −1.5% in its plane: rows of dimers, eight to a cell. It is clean. The site is the two atoms of one dimer (Ge and Ge), which are bare. In the equation, * marks a group on the surface.", "molecules": ["phosphine"], "series": [{"series": "dissociative adsorption, as the strain changes (reaction: PH₃(g) → PH₂* + H*; crystal: Ge; face: (001)-2×1; cover of the other sites: none; at the two atoms of one dimer (bare Ge and bare Ge))", "what_changes": "the strain", "here": "strained by −1.5% in its plane"}, {"series": "dissociative adsorption, as the crystal changes (reaction: PH₃(g) → PH₂* + H*; face: (001)-2×1; cover of the other sites: none; site: the two atoms of one dimer; strain: strained by −1.5% in its plane)", "what_changes": "the crystal", "here": "Ge, at the two atoms of one dimer (bare Ge and bare Ge)"}, {"series": "dissociative adsorption, as the reaction changes (crystal: Ge; face: (001)-2×1; cover of the other sites: none; strain: strained by −1.5% in its plane; at the two atoms of one dimer (bare Ge and bare Ge))", "what_changes": "the reaction", "here": "PH₃(g) → PH₂* + H*"}], "method": {"slab": "The slab has 7 atomic layers, and was built, before its strain, at the bulk's r²SCAN+rVV10 lattice constants. Its lowest two layers are held, as is the underside's ending of H. The top's reconstruction and cover were chosen, and weren't tested against others. For this record DFT relaxed all but the 64 held atoms of the slab's 144 (Ge₁₁₂H₃₂), in a periodic cell of 15.76 by 15.76 Å at 90° (2.48 nm²) that is 25 Å high.", "dft": "Plane-wave PAW DFT in our DFT code, with a cutoff of 510 eV (around which the plane waves fade out), the single k-point (0.25, 0.25), Gaussian smearing of 0.02 eV and a dipole correction. Each gas is one molecule in a box, at the same cutoff. Structures were converged on r²SCAN+rVV10's own forces, to 0.03 eV/Å unless a doubt says otherwise, by our optimiser, in which a learned potential only chooses the next point. Each energy is then a single point with a search for lower electronic states, magnetic ones included. The values in HSE06-D3(BJ), rev-vdW-DF2 and RPBE are such single points on r²SCAN+rVV10's structures, and not those methods' own minima or saddles. RPBE has no dispersion term, so can put a state that dispersion binds, as it does a large adsorbed molecule, far too high.", "search": "Paths were searched with the potential PET-MAD (PET-MAD-S 1.6, learned from r²SCAN without spin), with D3(BJ) added. From 2 choices of reacting atoms it relaxed 214 poses with the bonds half made, tried to climb from 24 of them to saddles, and drove the bonds from 20 other starts, and found 41 paths, repeats included. Some of those tries were on this slab with its other bare atoms of group IV capped by H, since the potential can let them catch the fragments. A saddle from there was only a first guess on the bare slab. 3 of the lowest paths were then tried in DFT. The record gives one that runs downhill from the gas if there is one, and otherwise the lowest, preferring those without side reactions. Each saddle has a negative curvature in DFT, and was followed down on both sides. A lower path, or another reaction altogether, may exist. Any barrier between the gas and the path's start wasn't searched for in DFT.", "zero_point_terms": "They are harmonic, from the vibrations of 10 atoms at and around the reacting bonds, with all the others held. Each is for r²SCAN+rVV10's own states, and needn't suit a method whose value is between others.", "warnings": "The optimiser's points go through the program's interface for dynamics, which can warn of a trajectory's energy whenever the search jumps to an unrelated structure. A real change of electronic state at a given structure shows against its single point, and is then listed as a doubt."}, "known_errors": ["This sort of step missed our check against measurements. Against 3 measured activation energies of hydrides' and HCl's sticking on Si(001) and Ge(001), with zero-point terms added and the lowest of our mechanisms for each, r²SCAN+rVV10 was off by 0.33 eV on average (98% of their mean size), and too low in each. On the same structures the error was 0.26 eV (77%) in HSE06-D3(BJ), 0.21 eV (62%) in rev-vdW-DF2, 0.19 eV (57%) in RPBE. An apparent activation energy of sticking is only a rough measure of the saddle's energy from the gas.", "In 94 random steps of this kind, a second search with two to four times the tries found a path more than 0.1 eV lower, or one with no barrier, in 6, where barriers averaged 1.0 eV. Six slower ones hadn't ended, and neither search can find a mechanism that wasn't among its routes.", "On our structures, mostly of non-metals, VASP's single points repeated 133 of r²SCAN+rVV10's barriers to 0.008 eV on average (1% of their mean size), and 159 reaction energies to 0.012 eV (1%). A finer k-mesh moved such values by under 0.01 eV on average (under 1%), and by 0.17 eV at most.", "Energies are electronic ones, extrapolated to no smearing, with no zero-point, thermal or entropy terms and no spin–orbit coupling. They hold for this slab and coverage, and the slab's size wasn't varied for this case."], "reacting_bonds": {"site_and_mechanism": "PH₂ goes to a surface Ge atom and H to the other", "bonds_to_form": ["P145–Ge11", "H146–Ge12"], "bonds_to_break": ["P145–H146"]}, "outcome": "One saddle was found on the path.", "values": [{"quantity": "barrier", "definition": "The energy of the saddle less that of the path's start.", "eV": {"r²SCAN+rVV10": 0.89, "HSE06-D3(BJ)": 1.01, "rev-vdW-DF2": 0.92, "RPBE": 0.91}, "agreement": "The slab's 3 methods with dispersion span 0.12 eV, or 13% of r²SCAN+rVV10's value.", "zero_point_term_to_add_eV": {"r²SCAN+rVV10": -0.11}}, {"quantity": "saddle's energy from the gas", "definition": "The energy of the saddle less that of the reactants apart. It's negative where the saddle lies below the gas's level.", "eV": {"r²SCAN+rVV10": -0.16, "HSE06-D3(BJ)": -0.14, "rev-vdW-DF2": 0.09, "RPBE": 0.52}, "agreement": "The slab's 3 methods with dispersion disagree on the sign, and span 0.25 eV, or 156% of r²SCAN+rVV10's value. RPBE, without dispersion, has the opposite sign to r²SCAN+rVV10.", "zero_point_term_to_add_eV": {"r²SCAN+rVV10": -0.02}}, {"quantity": "reverse barrier", "definition": "The energy of the saddle less that of the path's end.", "eV": {"r²SCAN+rVV10": 1.4, "HSE06-D3(BJ)": 1.47, "rev-vdW-DF2": 1.27, "RPBE": 1.31}, "agreement": "The slab's 3 methods with dispersion span 0.20 eV, or 14% of r²SCAN+rVV10's value.", "zero_point_term_to_add_eV": {"r²SCAN+rVV10": -0.06}}, {"quantity": "adsorption energy", "definition": "The energy of the path's start less that of the reactants apart. It's negative where the gas binds. In that state Ge11–P145 formed already, though none of the step's bonds has parted. Only places near the reacting sites were searched.", "eV": {"r²SCAN+rVV10": -1.05, "HSE06-D3(BJ)": -1.15, "rev-vdW-DF2": -0.83, "RPBE": -0.39}, "agreement": "The slab's 3 methods with dispersion agree on the sign, and span 0.32 eV, or 30% of r²SCAN+rVV10's value. RPBE, without dispersion, has the same sign as r²SCAN+rVV10.", "zero_point_term_to_add_eV": {"r²SCAN+rVV10": 0.08}}, {"quantity": "reaction energy", "definition": "The energy of the path's end less that of the reactants apart. It's negative where the step releases energy. The product is the minimum in which this path ends, and may not be the lowest.", "eV": {"r²SCAN+rVV10": -1.56, "HSE06-D3(BJ)": -1.61, "rev-vdW-DF2": -1.18, "RPBE": -0.8}, "agreement": "The slab's 3 methods with dispersion agree on the sign, and span 0.43 eV, or 28% of r²SCAN+rVV10's value. RPBE, without dispersion, has the same sign as r²SCAN+rVV10.", "zero_point_term_to_add_eV": {"r²SCAN+rVV10": 0.04}}], "rate_constants": {"about": "log₁₀ of rates in s⁻¹ over one saddle at one site, by harmonic transition-state theory. Each takes its method's energies, and r²SCAN+rVV10's quantum vibrations of the atoms that the zero-point terms cover, with those under 50 cm⁻¹ raised to that. The spread is that of the methods with dispersion. It isn't the whole error, since tunnelling, other paths, anharmonic motion and the other atoms' entropy are left out. None is given where a barrier is too low for the theory, or from a molecule that the method binds by under 3kT. They haven't been checked against measurements, and aren't rates of growth or etching.", "tables": [{"of": "From the gas over the saddle. It's for a free site and an ideal gas at 1 Torr, and holds while adsorbed molecules mostly desorb again. None is given where they would mostly fill the site.", "rates": [{"celsius": 300, "log10_per_second": {"r²SCAN+rVV10": 3.4, "HSE06-D3(BJ)": 3.2, "rev-vdW-DF2": 1.2, "RPBE": -2.5}, "spread_in_decades": 2.2}, {"celsius": 400, "log10_per_second": {"r²SCAN+rVV10": 3.2, "HSE06-D3(BJ)": 3.1, "rev-vdW-DF2": 1.3, "RPBE": -1.8}, "spread_in_decades": 1.9}, {"celsius": 500, "log10_per_second": {"r²SCAN+rVV10": 3.1, "HSE06-D3(BJ)": 3.0, "rev-vdW-DF2": 1.5, "RPBE": -1.3}, "spread_in_decades": 1.6}]}, {"of": "From the path's start over the saddle. The molecule can desorb instead, so this doesn't rank gases by how readily they react.", "rates": [{"celsius": 300, "log10_per_second": {"r²SCAN+rVV10": 5.2, "HSE06-D3(BJ)": 4.2, "rev-vdW-DF2": 5.0, "RPBE": 5.1}, "spread_in_decades": 1.0}, {"celsius": 400, "log10_per_second": {"r²SCAN+rVV10": 6.3, "HSE06-D3(BJ)": 5.4, "rev-vdW-DF2": 6.1, "RPBE": 6.2}, "spread_in_decades": 0.9}, {"celsius": 500, "log10_per_second": {"r²SCAN+rVV10": 7.1, "HSE06-D3(BJ)": 6.3, "rev-vdW-DF2": 6.9, "RPBE": 7.0}, "spread_in_decades": 0.8}]}, {"of": "Backwards from the path's end over the saddle.", "rates": [{"celsius": 300, "log10_per_second": {"r²SCAN+rVV10": 0.9, "HSE06-D3(BJ)": 0.2, "rev-vdW-DF2": 2.0, "RPBE": 1.6}, "spread_in_decades": 1.8}, {"celsius": 400, "log10_per_second": {"r²SCAN+rVV10": 2.6, "HSE06-D3(BJ)": 2.1, "rev-vdW-DF2": 3.6, "RPBE": 3.3}, "spread_in_decades": 1.5}, {"celsius": 500, "log10_per_second": {"r²SCAN+rVV10": 4.0, "HSE06-D3(BJ)": 3.5, "rev-vdW-DF2": 4.8, "RPBE": 4.5}, "spread_in_decades": 1.3}]}]}, "states": {"about": "All of these are r²SCAN+rVV10's, unless a key names another method. An atom's number is its place in the cell, and a bonded neighbour is any atom within about 1.3 times the sum of the covalent radii, which at a saddle can be a mere contact. Energies count from the surface before the step, with any arriving gas far away. An imaginary wavenumber is from DFT's curvature along a direction that the optimiser's model gave, so its size is a lower limit. Stiff vibrations are the harmonic ones above 1300 cm⁻¹, of the atoms around the reacting bonds alone. Bader's charges are left out where their basins were doubtful, and on a slab with covalent bonds between like atoms, where their signs can mislead. Löwdin's are on another scale, and are too positive by the electrons that their orbitals miss, as their mean shows. A slab's gap and edges are those of the whole thin slab at its k-points, surface states and underside included, so they aren't the material's own. Those points omit Γ, so they can overstate even the slab's gap, and serve only to compare states. Where a molecule has no bound empty level, its LUMO is a state of its box. The dipole is the whole cell's, and is positive where its positive end is on top.", "in_order": [{"state": "the surface before the step", "is": "a minimum", "bonded_neighbours_Å": {"Ge11": "Ge27 2.43, Ge23 2.43, Ge12 2.52", "Ge12": "Ge24 2.51, Ge28 2.51, Ge11 2.52"}, "loewdin_charges_e": {"Ge11": 0.21, "Ge12": -0.09, "mean of all atoms": 0.03}, "gap_eV": {"r²SCAN+rVV10": 0.79, "HSE06-D3(BJ)": 1.15}, "band_edges_from_the_vacuum_eV": {"r²SCAN+rVV10": {"highest_filled": -5.12, "lowest_empty": -4.32}, "HSE06-D3(BJ)": {"highest_filled": -5.21, "lowest_empty": -4.06}}, "dipole_e_Å": -0.1}, {"state": "the arriving gas", "is": "a molecule of PH₃", "lengths_Å": {"P145–H146": 1.42}, "stiff_vibrations_per_cm": [2395, 2403, 2405], "bonded_neighbours_Å": {"P145": "H146 1.42, H147 1.42, H148 1.42", "H146": "P145 1.42"}, "loewdin_charges_e": {"P145": 0.06, "H146": 0.04, "mean of all atoms": 0.05}, "homo_lumo_gap_eV": {"r²SCAN+rVV10": 6.77, "HSE06-D3(BJ)": 6.92}}, {"state": "the path's start", "is": "a minimum", "energy_eV": -1.05, "lengths_Å": {"P145–Ge11": 2.39, "H146–Ge12": 4.29, "P145–H146": 1.41}, "stiff_vibrations_per_cm": [2372, 2449, 2462], "bonded_neighbours_Å": {"Ge11": "P145 2.39, Ge23 2.46, Ge27 2.46, Ge12 2.58", "Ge12": "Ge28 2.52, Ge24 2.52, Ge11 2.58", "P145": "H146 1.41, H148 1.41, H147 1.41, Ge11 2.39", "H146": "P145 1.41"}, "loewdin_charges_e": {"Ge11": 0.03, "Ge12": -0.12, "P145": 0.45, "H146": 0.07, "mean of all atoms": 0.03}, "gap_eV": {"r²SCAN+rVV10": 0.8, "HSE06-D3(BJ)": 1.16}, "dipole_e_Å": 0.36}, {"state": "the saddle", "is": "a saddle", "energy_eV": -0.16, "lengths_Å": {"P145–Ge11": 2.35, "H146–Ge12": 1.94, "P145–H146": 1.65}, "angles_deg": {"H146–P145–Ge11": 86, "P145–H146–Ge12": 119}, "imaginary_wavenumber_per_cm": 887, "stiff_vibrations_per_cm": [2312, 2439], "bonded_neighbours_Å": {"Ge11": "P145 2.35, Ge23 2.43, Ge27 2.44, Ge12 2.53", "Ge12": "H146 1.94, Ge28 2.47, Ge24 2.47, Ge11 2.53", "P145": "H148 1.41, H147 1.43, H146 1.65, Ge11 2.35", "H146": "P145 1.65, Ge12 1.94"}, "loewdin_charges_e": {"Ge11": 0.03, "Ge12": -0.09, "P145": 0.23, "H146": 0.06, "mean of all atoms": 0.03}, "gap_eV": {"r²SCAN+rVV10": 0.8, "HSE06-D3(BJ)": 1.16}, "dipole_e_Å": 0.19}, {"state": "the path's end", "is": "a minimum", "energy_eV": -1.56, "lengths_Å": {"P145–Ge11": 2.34, "H146–Ge12": 1.54, "P145–H146": 3.9}, "stiff_vibrations_per_cm": [2056, 2346, 2360], "bonded_neighbours_Å": {"Ge11": "P145 2.34, Ge23 2.45, Ge27 2.45, Ge12 2.49", "Ge12": "H146 1.54, Ge28 2.44, Ge24 2.44, Ge11 2.49", "P145": "H148 1.42, H147 1.42, Ge11 2.34", "H146": "Ge12 1.54"}, "loewdin_charges_e": {"Ge11": 0.09, "Ge12": 0.11, "P145": 0.01, "H146": -0.01, "mean of all atoms": 0.03}, "gap_eV": {"r²SCAN+rVV10": 0.8, "HSE06-D3(BJ)": 1.17}, "dipole_e_Å": -0.12}]}, "structures": {"about": "Positions in Å of the reacting groups and the atoms that hold them, with the vacuum along +z. The slab is periodic in its plane, so two bonded atoms may be printed a cell apart. The minima and saddles are r²SCAN+rVV10's.", "the path's start": "Ge11 8.74 7.88 15.20; Ge12 11.22 7.88 15.90; Ge23 7.98 5.78 14.17; Ge24 11.71 6.06 14.22; Ge27 7.98 9.98 14.17; Ge28 11.72 9.70 14.22; P145 7.51 7.88 17.24; H146 7.73 6.82 18.14; H147 6.10 7.84 17.11; H148 7.67 9.00 18.09", "the saddle": "Ge11 8.59 7.87 15.22; Ge12 11.09 7.88 15.62; Ge23 7.96 5.75 14.19; Ge24 11.73 5.99 14.18; Ge27 7.96 10.00 14.21; Ge28 11.75 9.79 14.20; P145 8.69 7.77 17.57; H146 10.31 7.57 17.36; H147 7.61 7.29 18.36; H148 8.71 9.12 17.98", "the path's end": "Ge11 8.51 7.88 15.41; Ge12 11.00 7.88 15.44; Ge23 7.99 5.81 14.20; Ge24 11.73 5.94 14.15; Ge27 7.98 9.95 14.20; Ge28 11.73 9.82 14.16; P145 7.79 7.73 17.63; H146 11.61 7.88 16.85; H147 6.41 7.81 17.27; H148 7.89 9.13 17.85"}, "run_times": ["relaxations with the learned potential PET-MAD and D3(BJ) (144 atoms): 49 s on 8 vCPUs (AMD EPYC).", "r²SCAN+rVV10 relaxation in our DFT code, with the learned potential PET-MAD choosing the steps, 4 runs (144 to 148 atoms): 104 to 395 s each on 16 vCPUs (AMD EPYC).", "r²SCAN+rVV10 single point in our DFT code, with a search for lower electronic states, 7 runs (144 to 148 atoms): 176 to 358 s each on 16 vCPUs (AMD EPYC, Intel Xeon).", "search for the step's paths with the learned potential PET-MAD and D3(BJ), 2 runs (148 to 162 atoms): 4,144 to 5,789 s each on 16 vCPUs (AMD EPYC).", "r²SCAN+rVV10 relaxation of a molecule in our DFT code, with the learned potential PET-MAD choosing the steps, 2 runs (4 atoms): 12 to 22 s each on 8 vCPUs (AMD EPYC).", "r²SCAN+rVV10 single point of a molecule in our DFT code, with a search for lower electronic states (4 atoms): 16 s on 8 vCPUs (AMD EPYC).", "r²SCAN+rVV10 search for saddles and their ends in our DFT code, with the learned potential PET-MAD choosing the steps (148 atoms): 1,768 s on 16 vCPUs (AMD EPYC).", "rev-vdW-DF2 single point of a molecule in our DFT code, with a search for lower electronic states (4 atoms): 9 s on 8 vCPUs (AMD EPYC).", "RPBE single point of a molecule in our DFT code, with a search for lower electronic states (4 atoms): 6 s on 8 vCPUs (AMD EPYC).", "HSE06-D3(BJ) single point of a molecule in our DFT code, with a search for lower electronic states (4 atoms): 10 s on 8 vCPUs (AMD EPYC).", "rev-vdW-DF2 single point in our DFT code, with a search for lower electronic states (144 atoms): 247 s on 16 vCPUs (AMD EPYC).", "RPBE single point in our DFT code, with a search for lower electronic states (144 atoms): 169 s on 16 vCPUs (Intel Xeon).", "HSE06-D3(BJ) single point in our DFT code, with a search for lower electronic states (144 atoms): 35 s on one H200.", "rev-vdW-DF2 single points on 3 structures in our DFT code, with a search for lower electronic states (148 atoms): 721 s on 16 vCPUs (Intel Xeon).", "RPBE single points on 3 structures in our DFT code, with a search for lower electronic states (148 atoms): 438 s on 16 vCPUs (AMD EPYC).", "HSE06-D3(BJ) single points on 3 structures in our DFT code, with a search for lower electronic states (148 atoms): 101 s on one H200.", "r²SCAN+rVV10 force constants by finite differences in our DFT code, 4 runs (144 to 148 atoms): 802 to 3,266 s each on 16 vCPUs (AMD EPYC, Intel Xeon).", "r²SCAN+rVV10 force constants by finite differences in our DFT code (4 atoms): 36 s on 8 vCPUs (AMD EPYC)."]}